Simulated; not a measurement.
{"formula": "Na3VB6O13", "space_group": "P2_12_12_1", "property": "a calculation that gave no result", "of": "the paramagnet's gap, local moments and mass enhancement, from its d electrons' repulsion", "method": {"name": "DFT+DMFT, starting from the crystal as relaxed in r²SCAN", "program": "Quantum ESPRESSO 7.5", "settings": {"double_counting": "following", "bands": "pbesol", "kelvin": 600, "anion_u": true}, "in_general": "Dynamical mean-field theory solves open d shells' density–density repulsion by quantum Monte Carlo, without magnetic order, spin–orbit coupling or correlations between atoms. It starts from DFT, with a fixed U lowering anions' p levels. U is from linear response (±0.5 eV), and J 70% of the atom's. Gaps are mostly within 1 eV of measurement (Fe₂O₃'s is nearly doubled), γ within about threefold. Some Mott insulators stay metallic. This calculation starts from PBEsol's bands. In our tests its gaps on r²SCAN's and PBEsol's bands differed by up to about 0.8 eV, either way. On r²SCAN's its γ was lower in 9 of 10 metals, typically by 15%, and so further below measurement in 8. On r²SCAN's bands over a third of the high-spin oxides of Mn, Fe and Co didn't settle, and so got no values. On PBEsol's, the fluoride MnF₂'s gap is 2 to 4 eV too narrow. Quantum ESPRESSO gives the bands and U. TRIQS gives the orbitals and lattice sums, and w2dynamics the Monte Carlo, which TRIQS repeats. Our own scripts run the loop, fit the self-energy, and derive gaps, masses and γ."}, "notes": ["Its times may leave out other runs that it had begun."], "structure": {"cell": {"a": 7.657, "b": 10.181, "c": 12.463}, "sites": [["Na", "4a", 0.1306, 0.0046, 0.0196], ["Na", "4a", 0.2326, 0.291, 0.2638], ["Na", "4a", 0.243, 0.7261, 0.2621], ["V", "4a", 0.0502, 0.989, 0.7466], ["B", "4a", 0.0327, 0.6299, 0.0778], ["B", "4a", 0.033, 0.3707, 0.0767], ["B", "4a", 0.094, 0.0014, 0.2741], ["B", "4a", 0.1972, 0.2739, 0.5056], ["B", "4a", 0.1997, 0.7261, 0.5047], ["B", "4a", 0.2258, 0.5015, 0.9424], ["O", "4a", 0.0259, 0.8439, 0.8027], ["O", "4a", 0.0293, 0.1174, 0.3111], ["O", "4a", 0.0436, 0.0992, 0.8432], ["O", "4a", 0.0353, 0.8846, 0.3138], ["O", "4a", 0.1066, 0.8395, 0.497], ["O", "4a", 0.1117, 0.5003, 0.0414], ["O", "4a", 0.1138, 0.1574, 0.4916], ["O", "4a", 0.122, 0.5169, 0.8442], ["O", "4a", 0.1561, 0.3856, 0.4484], ["O", "4a", 0.1663, 0.7285, 0.0761], ["O", "4a", 0.1696, 0.2737, 0.0794], ["O", "4a", 0.1746, 0.6207, 0.4372], ["O", "4a", 0.2243, 0.0013, 0.1978]], "relaxed_in": "r²SCAN", "starting_structure": "a measured one from the Crystallography Open Database"}, "notes_on_the_results": {"notes": ["In PBEsol without spin, the d shell of V has under 0.25 states in the nearest 1.5 eV of the filled bands or of the empty ones. That is this method's cut-off, so it finds no open shell to correlate."]}, "run_times": {"this_calculation": ["Quantum ESPRESSO, PBEsol ground state with its orbital projections (92 atoms): 4.4 min on 16 vCPUs (Intel Xeon)."]}}